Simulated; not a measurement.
{"formula": "KUGeO5", "space_group": "C2/c", "property": "relaxed structure and formation energy", "method": {"name": "r²SCAN+U (U = 1 eV on uranium)", "program": "dft", "known_error": "On oxides and halides of Ce and uranium in our tests, it missed measured formation enthalpies by 0.04 eV per atom on average."}, "notes": ["A learned potential took the relaxation's first steps, and DFT finished it. No distortion of lower symmetry was looked for, except any that an order of spins or orbitals brings, so the crystal may be unstable against one.", "The values with spin–orbit coupling rest on a further run, with no atom moved and the spins started along c. All the others leave it out.", "The hull is built from a list of measured and predicted phases of these elements, in the same method. Most of those were relaxed by a learned potential and then loosely by DFT, which in a few left the potential's cell as it was.", "The energies of the metals with a U, and of O₂, F₂ and Cl₂, each have a shift that is fitted to measured formation enthalpies.", "A label such as O1 counts that element's sites, in the structure's order.", "The formation energy is relative to bcc K, uranium's fitted energy, diamond Ge and O₂'s fitted energy.", "Our list of phases has no other structure of this formula, so none was compared.", "The moments on uranium are the spins alone, without the orbital moment, which opposes the spin and is usually as large or larger. The real moments on uranium, and their order, may be quite different, or they may vanish.", "Uranium has no stable isotope, so this crystal is radioactive.", "The formation energy isn't corrected for spin–orbit coupling.", "In our tests on UO₂, CeO₂ and CeF₃, the gap in r²SCAN+U was about 1 to 3 eV too narrow (against the measured gaps in Chen and Kaltsoyannis, J. Phys. Chem. C 126, 11426, 2022; Lukens et al., Chemical Science, 2023; and Itoh et al., Journal of Luminescence, 2009).", "With spin–orbit coupling a gap in r²SCAN+U is usually too narrow, so it needn't be nearer the real one than the gap without.", "r²SCAN+U can choose the wrong magnetic order, or give one to a crystal that really has none."], "caution": "Some of these results are doubtful; see the notes after them.", "values": {"formation_energy_eV_per_atom": -2.706, "energy_above_hull_meV_per_atom": 5, "band_gap_eV": 2.49, "gap_is_direct": true, "least_direct_gap_eV": 2.49, "density_g_per_cm3": 5.61, "volume_Å3_per_atom": 15.91, "magnetic_order": "antiferromagnetic", "kind_of_order_is_decided_in_this_method": true, "net_moment_μB_per_formula_unit": 0.0, "band_gap_with_spin_orbit_eV": 2.23, "dimensions_of_bonding": 3, "is_polar": false, "nearest_neighbours_Å": {"Ge–O": 1.76, "U–O": 2.09, "K–O": 2.59}, "neighbours": {"K": "7 O at 2.59 to 2.99 Å", "U": "6 O (2 at 2.09, 2 at 2.18 and 2 at 2.20 Å) [UO₆ octahedron, angles 86 to 94°]", "Ge": "4 O at 1.76 Å [GeO₄ tetrahedron]", "O1": "2 U at 2.09 Å (144° apart) and 1 K at 2.59 Å", "O2": "1 Ge at 1.76 Å, 1 U at 2.20 Å and 2 K at 2.77 and 2.99 Å", "O3": "1 Ge at 1.76 Å, 1 U at 2.18 Å and 1 K at 2.71 Å"}, "shortest_distances_of_other_pairs_Å": {"K–Ge": 3.4, "U–Ge": 3.62, "K–U": 3.71, "U–U": 3.97}, "lowest_mixture_of_other_formulas": [{"formula": "K2U4O11", "space_group": "R-3c", "share_of_atoms": 0.472, "formation_energy_eV_per_atom": -3.32, "structure_is_by_analogy": true}, {"formula": "K4Ge9O20", "space_group": "I4_1/a", "share_of_atoms": 0.458, "formation_energy_eV_per_atom": -2.013, "structure_is_from": "the Materials Project"}, {"formula": "KUO3", "space_group": "Pm-3m", "share_of_atoms": 0.069, "formation_energy_eV_per_atom": -3.177, "structure_is_from": "the Materials Project"}], "energy_above_that_mixture_meV_per_atom": 5}, "structure": {"cell": {"a": 7.327, "b": 9.648, "c": 7.947, "beta": 114.98}, "sites": [["K", "4e", 0, 0.3342, 0.25], ["U", "4a", 0, 0, 0], ["Ge", "4e", 0, 0.6861, 0.25], ["O", "4e", 0, 0.0663, 0.25], ["O", "8f", 0.089, 0.2079, 0.6196], ["O", "8f", 0.1913, 0.4249, 0.898]], "relaxed_in": "r²SCAN+U (U = 1 eV on uranium)", "before_relaxation": {"source": "a calculated one from the Alexandria database", "space_group": "C2/c", "cell": {"a": 7.436, "b": 9.736, "c": 8.034, "beta": 115.34}, "sites": [["K", "4e", 0, 0.3323, 0.25], ["U", "4a", 0, 0, 0], ["Ge", "4e", 0, 0.6858, 0.25], ["O", "4e", 0, 0.063, 0.25], ["O", "8f", 0.0843, 0.208, 0.6164], ["O", "8f", 0.1938, 0.4264, 0.8942]]}}, "notes_on_the_results": {"notes": ["Through its 6 O, U shares corners with 2 U (U–O–U 144°) and 4 Ge. Through its 4 O, Ge shares corners with 4 U. That count leaves out K.", "Occupations of the f shells' natural orbitals, out of 1 for each spin, with U = 1 eV on uranium: U, majority 1.00, 0.26, 0.21, 0.18, 0.09, 0.08, 0.06 and minority 0.20, 0.16, 0.14, 0.08 × 2, 0.06, 0.00. These 5f orbitals are found without spin–orbit coupling, which would mix them, so the real states are combinations of them.", "The electrons with a U may settle in several states, and this is the lowest that a search found in this cell.", "The band gap is direct, at the zone-boundary point k = (0, 1, 0). The valence bands are as high at Γ, to within 0.01 eV. Here k is in the reciprocal axes of the conventional cell."]}, "run_times": {"relaxation_and_ground_state": ["The learned potential PET-OMat, first guess at the structure, which DFT may not use (16 atoms): 10 s on 4 vCPUs (AMD EPYC).", "r²SCAN+U single point, 9 runs (16 atoms): from 33 s to 59 s (both of those: 3×3×3 k-mesh, spin-polarised, light settings) on 4 vCPUs (Intel Xeon), summing to 7.2 min.", "r²SCAN+U single point, 9 runs (spin-polarised): from 14 s (32 atoms, 24 k-points, light settings) to 48 s (16 atoms, 180 k-points) on 16 vCPUs, summing to 3.4 min.", "r²SCAN+U search for the lowest filling of the orbitals, 2 runs (16 atoms, 12 k-points, spin-polarised, light settings): 28 s to 2.7 min each on 4 vCPUs (Intel Xeon).", "r²SCAN+U relaxation (16 atoms, 36 k-points, spin-polarised, 7 steps): 54 s on 16 vCPUs (AMD EPYC).", "r²SCAN+U single point with band energies, 3 runs (16 atoms, spin-polarised): from 11 s (24 k-points, bands at 15 k-points) to 90 s (180 k-points, bands at 77 k-points) on 16 vCPUs, summing to 2.5 min.", "r²SCAN+U+SOC single point with band energies, 2 runs (16 atoms, 24 k-points): 64 s (bands at 15 k-points) and 9.2 min (with a search for the band edges over many further k-points) on 16 vCPUs.", "Together these used 5.3 vCPU-hours."]}}